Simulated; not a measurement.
{"formula": "K2Ni(SO4)2·6H2O", "space_group": "P2_1/c", "property": "relaxed structure and formation energy", "method": {"name": "r²SCAN+U (U = 2.4 eV on Ni)", "program": "dft", "known_error": "On oxides and halides with a U in our tests, it missed measured formation enthalpies by 0.03 eV per atom and volumes by 1% on average. Its competing phases and elements may have used one too. Put on one zero, their energies agreed within 0.13 meV per atom in nine of ten, but about one magnetic run in fifty ended in another state."}, "notes": ["The hull is built from a list of measured and predicted phases of these elements, in the same method. Most of those were relaxed by a learned potential and then loosely by DFT, which in a few left the potential's cell as it was.", "The energies of the metals with a U, and of O₂, F₂ and Cl₂, each have a shift that is fitted to measured formation enthalpies.", "The formation energy leaves out zero-point energy, which matters with so much hydrogen.", "A label such as H1 counts that element's sites, in the structure's order.", "The formation energy is relative to bcc K, Ni's fitted energy, H₂ molecules, orthorhombic S₈ and O₂'s fitted energy.", "Our list of phases has no other structure of this formula, so none was compared.", "In our tests on oxides of divalent Mn or Ni, the gap in r²SCAN with a U was mostly too narrow, by up to 1.8 eV.", "r²SCAN+U can choose the wrong magnetic order, or give one to a crystal that really has none."], "caution": "Some of these results are doubtful; see the notes after them.", "structure": {"cell": {"a": 6.13, "b": 12.103, "c": 8.922, "beta": 104.7}, "sites": [["K", "4e", 0.3448, 0.157, 0.6357], ["Ni", "2a", 0, 0, 0], ["H", "4e", 0.0012, 0.6893, 0.6398], ["H", "4e", 0.0728, 0.5992, 0.7691], ["H", "4e", 0.0886, 0.123, 0.2518], ["H", "4e", 0.3182, 0.0863, 0.2174], ["H", "4e", 0.3407, 0.5572, 0.4012], ["H", "4e", 0.3293, 0.6448, 0.5279], ["S", "4e", 0.2768, 0.633, 0.0874], ["O", "4e", 0.0351, 0.1144, 0.8317], ["O", "4e", 0.0536, 0.6713, 0.1047], ["O", "4e", 0.1645, 0.1118, 0.1687], ["O", "4e", 0.2497, 0.5714, 0.9411], ["O", "4e", 0.3016, 0.5664, 0.5005], ["O", "4e", 0.3845, 0.5593, 0.2185], ["O", "4e", 0.4268, 0.7298, 0.0895]], "relaxed_in": "r²SCAN+U (U = 2.4 eV on Ni)", "before_relaxation": {"source": "a measured one from the Crystallography Open Database", "space_group": "P2_1/c", "cell": {"a": 6.137, "b": 12.19, "c": 9.005, "beta": 105.05}, "sites": [["K", "4e", 0.3429, 0.1544, 0.6342], ["Ni", "2a", 0, 0, 0], ["H", "4e", 0.005, 0.674, 0.649], ["H", "4e", 0.051, 0.602, 0.749], ["H", "4e", 0.095, 0.122, 0.223], ["H", "4e", 0.292, 0.087, 0.204], ["H", "4e", 0.328, 0.564, 0.435], ["H", "4e", 0.328, 0.635, 0.528], ["S", "4e", 0.2738, 0.6351, 0.0882], ["O", "4e", 0.0356, 0.1124, 0.8334], ["O", "4e", 0.0528, 0.6739, 0.106], ["O", "4e", 0.163, 0.1109, 0.1669], ["O", "4e", 0.2437, 0.575, 0.9432], ["O", "4e", 0.3016, 0.5666, 0.5003], ["O", "4e", 0.3814, 0.5614, 0.2164], ["O", "4e", 0.4253, 0.7298, 0.0907]]}}, "values": {"formation_energy_eV_per_atom": -1.433, "energy_above_hull_meV_per_atom": 0, "band_gap_eV": 4.94, "gap_is_direct": false, "least_direct_gap_eV": 5.24, "density_g_per_cm3": 2.27, "volume_Å3_per_atom": 10.33, "magnetic_order": "ferromagnetic", "kind_of_order_is_decided_in_this_method": false, "net_moment_μB_per_formula_unit": 2.0, "dimensions_of_bonding": 3, "is_polar": false, "nearest_neighbours_Å": {"H–O": 0.98, "S–O": 1.48, "Ni–O": 2.02, "K–O": 2.71}, "neighbours": {"K": "8 O at 2.71 to 3.24 Å [2 more O at 3.59 to 3.68 Å]", "Ni": "6 O (2 at 2.02, 2 at 2.08 and 2 at 2.09 Å) [NiO₆ octahedron]", "H1, H3 and H4": "1 O at 0.98 Å, facing 1 O at 1.76 to 1.82 Å (O–H···O 169 to 174°)", "H2, H5 and H6": "1 O at 0.98 to 0.99 Å, facing 1 O at 1.67 to 1.72 Å (O–H···O 169 to 178°)", "S": "4 O (1 at 1.48 and 3 at 1.49 Å)", "O1 and O3": "2 H at 0.98 to 0.99 Å (105 to 107° apart), 1 Ni at 2.08 to 2.09 Å and 1 K at 2.93 to 3.05 Å", "O2 and O6": "1 S at 1.49 Å and 1 K at 2.71 to 2.82 Å", "O4": "1 S at 1.48 Å and 2 K at 2.93 and 3.24 Å", "O5": "2 H at 0.98 Å (106° apart) and 1 Ni at 2.02 Å", "O7": "1 S at 1.49 Å and 2 K at 2.85 and 2.86 Å"}, "shortest_distances_of_other_pairs_Å": {"K–S": 3.43}, "lowest_mixture_of_other_formulas": [{"formula": "NiSO4·6H2O", "space_group": "P4_32_12", "share_of_atoms": 0.774, "formation_energy_eV_per_atom": -1.221}, {"formula": "K2SO4", "space_group": "Pnma", "share_of_atoms": 0.226, "formation_energy_eV_per_atom": -2.132, "structure_is_from": "the Materials Project"}], "energy_above_that_mixture_meV_per_atom": -7}, "measured": ["Measured at an unlisted temperature: a = 6.137 Å, b = 12.190 Å, c = 9.005 Å and β = 105.05° (Bosi et al., American Mineralogist, 2009; COD 9013504). The relaxed volume is 1.6% smaller. In the measured cell, the relaxed fractional coordinates put every atom but H within 0.07 Å of its measured place, and every H within 0.35 Å. A measured place of H is often rough, above all where it was found with X-rays, which hardly see H and put it too near the atom that it is bonded to."], "notes_on_the_results": {"notes": ["DFT reaches this structure both by itself and after a learned potential has taken the relaxation's first steps. No distortion of lower symmetry was looked for, except any that an order of spins or orbitals brings, so the crystal may be unstable against one.", "The lowest orders that were compared lie within 1 meV per magnetic atom of each other, so in this method the crystal would order only below about 10 K, if at all, unless other pairs of spins couple more strongly.", "The relaxed crystal is itself among the listed phases, one from the Materials Project, and the Materials Project or the COD lists a sample in its space group.", "The magnetic order is undecided, since the lowest states are too close to rank with confidence.", "Occupations of the d shells' natural orbitals, out of 1 for each spin, with U = 2.4 eV on Ni: Ni, majority 1.00 × 5 and minority 1.00 × 3, 0.13, 0.11.", "The band gap runs from the top of the valence bands at the zone-boundary point k = (0.5, 0, 0) in the majority spin to the bottom of the conduction bands at Γ in the other. The least direct gap within one spin lies at Γ. Here k is in the reciprocal axes of the conventional cell."]}, "run_times": {"relaxation_and_ground_state": ["The learned potential PET-OMat, first guess at the structure, which DFT may not use (62 atoms): 20 s on 4 vCPUs (AMD EPYC).", "r²SCAN+U single point, 12 runs: from 10 s (62 atoms, 20 k-points, light settings) to 84 s (62 atoms, 72 k-points, spin-polarised) on 16 vCPUs (AMD EPYC), summing to 6.2 min.", "r²SCAN+U relaxation, 2 runs (62 atoms, spin-polarised): 38 s (12 k-points, 8 steps) and 57 s (20 k-points, 7 steps) on 16 vCPUs (AMD EPYC).", "r²SCAN+U single point with band energies, 2 runs (62 atoms, 72 k-points, spin-polarised): 68 s (bands at 23 k-points) and 93 s (bands at 73 k-points) on 16 vCPUs (AMD EPYC).", "Together these used 2.8 vCPU-hours."]}}